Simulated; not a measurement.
{"title": "Electromigration: the electrons' wind on dissolved W as it jumps into a vacancy of Ir", "method": "Plane-wave PAW DFT, at 570 eV with a Fermi–Dirac smearing of 0.1 eV and no spin–orbit coupling, in a cell of 64 sites at the cold lattice. r²SCAN relaxed this named jump's ends, from shaken starts, and its path, by a nudged elastic band of five images, and searched its start and top for lower electronic states. Other routes through the crystal weren't searched here. On a spline through that band, and with no further relaxation, 9 images (half of them by symmetry) gave self-consistent Hamiltonians on 5×5×5 k-points, which the program projected on s, p and d orbitals on 2×2×2. The highest energy is that of a parabola through the top three. The wind is from our own script, and not from that program. It sets each Hamiltonian into the infinite crystal, solves for the scattered waves at the Fermi level (broadened by 0.06 eV) to all orders, fills them as a current would with one relaxation time for all, and sums their work on the atom and its yielding neighbours. Between images it interpolates the Hamiltonians by a cubic, and takes more points of that wherever the force peaks. PBEsol, RPBE and LAK take the same path, scaled to each one's own volume of the crystal, and start from the same spin state. This is a jump in the bulk, whereas atoms in a thin line mostly move along its boundaries and faces. LAK's energies aren't given.", "our tests": "From cells of 64 sites to ones of 108 or 125, r²SCAN's K changed by 1 to 11% for the own atoms of Al, Cu and Mo, by 9 µΩ·cm (over half of a value near zero) for Rh's, and by 40% for Ni in NiAl. From about 100 sites to twice as many, it changed by 7% for that jump and by 4% for one of Al in CuAl2. Twice as many images changed it by 2% or less for Mn in Cu and Nb in Al3Nb, by 3 and 12 µΩ·cm (17% and nearly all, of values near zero) for Ir in IrAl and Rh in RhSi, and by 6 to 48% for Co in Cu, Rh, Ir, W and Co2Si, whose electronic state seems to switch on the way. A band of 11 images changed it by at most 5% in five crooked jumps, and twice the broadening raised Mo's by 11%. On unrelaxed jumps in PBEsol, a rough second route through the program's own linear response gave the force at the top within about 15% in Cu and Al and 35% in Mo. The single relaxation time is untested, and matters most where electrons and holes nearly cancel.", "lab check": "This method missed its lab check. Against 14 firmly measured effective charges times resistivities, nearly all in noble or simple metals, the main method had the wrong sign in 1 (sodium, whose cold cell distorted), and erred by a factor of 1.7 on average, with a wrong sign counted as tenfold. Against 14 less certain ones it had the wrong sign in 4, and the factor was 3.3. In transition metals its sign was wrong in 3 of 4. Most measurements include the direct force, and laboratories differ severalfold. We found none for Ru, Mo, Rh, Ir, W or a compound.", "host": {"formula": "Ir", "structure": "fcc", "space group": "Fm-3m (225)", "a, b and c in r²SCAN, Å": [3.846, 3.846, 3.846]}, "jump": {"sites": "from the Ir site to another", "length, Å": 2.72, "in units of a, b and c": [0.0, 0.5, 0.5]}, "result": {"about": "K is the current's work over the whole jump, divided by the jump's length, the charge e and the current density. It's negative where the atom is pushed along the electrons' flow, towards the anode, and K over the metal's resistivity is the wind's part of this jump's effective charge Z*. The field's direct force isn't in it. An element's measured Z* combines all the jumps that carry it through the crystal, and a solute's also has the flow of vacancies around it.", "the wind's coefficient K, in µΩ·cm, for a current along the jump": {"r²SCAN": 163, "PBEsol": 163, "RPBE": 165, "LAK": 164}, "K with the Fermi level 0.05 eV lower and higher, in r²SCAN": [164, 162], "direction": "As calculated, with the current along the jump, the wind pushes it against the electrons' flow in each method, and their range is 1% of their mean. K's real sign may be the opposite, since this method often had the wrong sign against the few, uncertain measurements in transition metals.", "the size of its mean force at 10 MA/cm², in r²SCAN, eV/µm": 0.16, "the highest energy over the start, with no current, eV": {"r²SCAN": 3.13, "PBEsol": 3.16, "RPBE": 2.91}, "rates": {"about": "The common logarithm of (kT/h) exp(−E/kT), per second, for this jump once the vacancy is there, with the highest energy as E. The prefactor is assumed, so it may be a power of ten or two off. In our tests, larger cells changed such barriers by up to 7%, or by up to about 2.5 powers of ten at 105 °C.", "105 °C": {"r²SCAN": -28.8, "PBEsol": -29.2, "RPBE": -25.9}, "400 °C": {"r²SCAN": -10.3, "PBEsol": -10.5, "RPBE": -8.6}}}, "along the path, in r²SCAN": {"the atom's progress along the jump at each image, Å": [0.02, 0.32, 0.65, 1.0, 1.36, 1.72, 2.07, 2.4, 2.7], "energy at each image, eV": [0.0, 0.4, 1.32, 2.48, 3.13, 2.48, 1.32, 0.4, 0.0], "K in each stretch between images, µΩ·cm": [245, 183, 89, 159, 159, 89, 184, 245], "its nearest atoms in r²SCAN, Å": {"at the start": ["7 Ir at 2.69", "4 Ir at 2.71"], "at the top": ["4 Ir at 2.49", "4 Ir at 2.92"]}, "the whole defect's resistivity, µΩ·cm per at.%": {"by our script, with Ziman's formula, along the jump": {"at the start": 5.38, "at the middle image": 6.88}}}, "series": ["The electrons' wind on dissolved W in conductors for wiring", "The electrons' wind on atoms that jump 2.72 Å into a vacancy of Ir"], "structures, in r²SCAN": {"crystal": {"primitive vectors, Å": [[0.0, 1.9228, 1.9228], [1.9228, 0.0, 1.9228], [1.9228, 1.9228, 0.0]], "atoms, Å": ["Ir 0 0 0"], "supercell, in primitive vectors": [[4, 0, 0], [0, 4, 0], [0, 0, 4]]}, "the jump's two sites, Å": [[0.0, 0.0, 0.0], [0.0, 1.9228, 1.9228]], "the atom and its nearest at the start, from its first site": ["W 0 0.014 0.014", "Ir 0 -1.887 -1.887", "Ir -1.904 0.021 1.914", "Ir -1.904 1.914 0.021", "Ir 1.904 1.914 0.021", "Ir 1.904 0.021 1.914", "Ir -0.001 -1.891 1.92", "Ir 0 1.92 -1.89", "Ir -1.914 -1.907 0.003", "Ir -1.913 0.004 -1.906", "Ir 1.914 0.004 -1.906", "Ir 1.914 -1.906 0.005", "Ir 0 0.013 3.832", "Ir 0 3.832 0.013", "Ir -3.843 0.003 0.003", "Ir 3.844 0.003 0.003", "Ir 0 -3.843 0", "Ir 0 0 -3.844"], "the atom and its nearest at the top, from its first site": ["W 0 0.961 0.962", "Ir -2.072 -0.017 1.939", "Ir 2.072 1.94 -0.016", "Ir 2.073 -0.017 1.94", "Ir -2.073 1.94 -0.017", "Ir -0.001 -1.82 1.86", "Ir 0 0.063 3.744", "Ir 0.001 3.742 0.063", "Ir 0 1.86 -1.82", "Ir 1.917 1.934 3.815", "Ir -1.917 1.934 3.815", "Ir 1.916 -0.011 -1.892", "Ir 1.916 -1.893 -0.011", "Ir -1.917 -1.893 -0.011", "Ir -1.917 -0.011 -1.893", "Ir 1.916 3.816 1.934", "Ir -1.916 3.816 1.933", "Ir 0 3.83 3.83", "Ir 0 -1.907 -1.908"]}, "run_times": ["r²SCAN relaxation of the perfect crystal (1 atoms): 4 s on 8 vCPUs (AMD EPYC).", "r²SCAN relaxations and nudged elastic band in the DFT code (63 atoms): 4,745 s on 16 vCPUs (AMD EPYC).", "r²SCAN single points along a jump, with their models in local orbitals, in the DFT code (63 atoms): 2,058 s on 16 vCPUs (Intel Xeon Platinum 8488C).", "PBEsol stresses of the perfect crystal, for its volume, in the DFT code (1 atoms): 7 s on 8 vCPUs (AMD EPYC).", "PBEsol single points along a jump, with their models in local orbitals, in the DFT code (63 atoms): 2,065 s on 16 vCPUs (Intel Xeon).", "RPBE stresses of the perfect crystal, for its volume, in the DFT code (1 atoms): 7 s on 8 vCPUs (AMD EPYC).", "RPBE single points along a jump, with their models in local orbitals, in the DFT code (63 atoms): 1,028 s on 16 vCPUs (Intel Xeon 6975P-C).", "LAK stresses of the perfect crystal, for its volume, in the DFT code (1 atoms): 8 s on 8 vCPUs (AMD EPYC).", "LAK single points along a jump, with their models in local orbitals, in the DFT code (63 atoms): 1,133 s on 16 vCPUs (Intel Xeon 6975P-C).", "r²SCAN residual resistivity in the DFT code (63 atoms): 200 s on 16 vCPUs (AMD EPYC)."]}